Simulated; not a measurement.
{"formula": "BiGaO3", "space_group": "P4mm", "property": "effective masses", "method": {"name": "r²SCAN without spin–orbit coupling or phonons, as the bare bands' conductivity masses, averaged over each edge's carriers at 300 K", "program": "The DFT code and BoltzTraP2 26.3.1", "known_error": "Without spin–orbit coupling, masses in compounds of Tl, Pb, Bi, Po or At can be far off, and in our tests on two lead chalcogenides were about four times the measured ones or more."}, "notes": ["A carrier's mass is the harmonic mean over directions.", "The distance to the next band is the least at one k-point, among the states within 0.1 eV of the edge.", "Spin–orbit coupling on its heavy atoms can change the masses markedly.", "The remaining notes are on the crystal's structure and ground state.", "With spin–orbit coupling a gap in r²SCAN is usually too narrow, so it needn't be nearer the real one than the gap without."], "caution": "The crystal's structure or ground state is in some doubt; see the notes after the results.", "values": {"electron_mass_mₑ": 0.38, "electron_masses_by_direction_mₑ": {"in the ab plane": 0.36, "along c": 0.42}, "electron_density_of_states_mass_mₑ": 0.37, "effective_density_of_conduction_states_at_300_K_per_cm3": 5.7e+18, "conduction_bottom_at": "Z", "distance_to_the_next_conduction_band_eV": 2.78, "hole_mass_mₑ": 0.78, "hole_masses_by_direction_mₑ": {"in the ab plane": 0.55, "along c": 4.3}, "hole_density_of_states_mass_mₑ": 1.6, "effective_density_of_valence_states_at_300_K_per_cm3": 5.3e+19, "valence_top_at": "X", "distance_to_the_next_valence_band_eV": 1.12}, "structure": {"cell": {"a": 3.675, "c": 4.746}, "sites": [["Bi", "1a", 0, 0, 0], ["Ga", "1b", 0.5, 0.5, 0.4394], ["O", "1b", 0.5, 0.5, 0.8218], ["O", "2c", 0.5, 0, 0.2947]], "relaxed_in": "r²SCAN", "starting_structure": "a calculated one from the Open Quantum Materials Database"}, "ground_state": {"method": "r²SCAN", "program": "dft", "energy_above_hull_meV_per_atom": 35, "magnetic_order": "none"}, "notes_on_the_results": {"notes": ["The remaining notes are on the crystal's structure and ground state.", "Another structure of this formula, a measured one (COD 4002370) in space group Pcca, lies 19 meV per atom below the crystal.", "Without spin–orbit coupling, a wide gap in r²SCAN of an oxide of Bi is typically within about 10% of the measured edge of absorption."]}, "run_times": {"this_property": ["r²SCAN single point with band energies, 6 runs (5 atoms, 150 k-points): from 6 s (bands at 43 k-points) to 9 s (bands at 320 k-points) on 4 vCPUs (AMD EPYC), summing to 46 s.", "BoltzTraP2, band interpolation and Boltzmann transport (5 atoms, 2 bands, 520 irreducible k-points): 36 s on 4 vCPUs (Intel Xeon).", "Together these used 5.5 vCPU-minutes."]}}